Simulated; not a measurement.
{"formula": "BaMg2P2", "space_group": "P-3m1", "property": "Seebeck coefficient against doping and temperature", "of": {"carriers": "holes"}, "method": {"name": "Boltzmann equation at a constant relaxation time, on r²SCAN's bands with spin–orbit coupling and without rVV10", "program": "The DFT code and BoltzTraP2 26.3.1"}, "notes": ["BoltzTraP2 interpolated the bands from 326 k-points that symmetry leaves distinct, and misses further points near the edges by about 2 meV.", "Each mass is that of one parabolic band with as many holes and the same conductivity or Seebeck coefficient.", "The values without an axis are for grains of all orientations side by side.", "While one sign of carrier conducts, the coefficient depends on how the relaxation time changes with energy, and not on its length. The second set of values has scattering in proportion to the density of states, which in doped crystals missed measurements by more, nearly always falling short, and sometimes had the wrong sign.", "Doping only moves the Fermi level in the static crystal's bands, which is crude at 10²¹ per cm³. Phonon drag and polarons are left out, and whether the crystal can be so doped or so heated isn't calculated.", "The remaining notes are on the crystal's structure and ground state.", "The gap in r²SCAN+rVV10 is typically 20 to 30% too narrow, by our tests."], "caution": "Some of these results are doubtful; see the notes after them.", "values": {"net_doping_per_cm3": [1e+18, 1e+19, 1e+20, 1e+21], "seebeck_coefficient_microvolt_per_K": {"300 K": [563, 367, 191, 66], "600 K": [678, 480, 288, 125], "900 K": [741, 545, 349, 172]}, "seebeck_coefficient_with_scattering_by_density_of_states_microvolt_per_K": {"300 K": [461, 271, 120, 32], "600 K": [590, 393, 208, 63], "900 K": [653, 458, 265, 97]}, "seebeck_coefficient_by_axis_microvolt_per_K": {"a": {"300 K": [561, 366, 189, 65], "600 K": [676, 478, 286, 124], "900 K": [739, 543, 347, 170]}, "c": {"300 K": [566, 371, 196, 68], "600 K": [684, 486, 294, 128], "900 K": [748, 550, 354, 175]}}, "conductivity_over_relaxation_time_1e18_per_ohm_m_s": {"300 K": [0.036, 0.36, 3.5, 35], "600 K": [0.035, 0.35, 3.4, 33], "900 K": [0.032, 0.32, 3.2, 30]}, "conductivity_over_relaxation_time_by_axis_1e18_per_ohm_m_s": {"a": {"300 K": [0.039, 0.39, 3.8, 36], "600 K": [0.037, 0.37, 3.7, 34], "900 K": [0.034, 0.34, 3.4, 31]}, "c": {"300 K": [0.03, 0.3, 3.0, 31], "600 K": [0.03, 0.3, 3.0, 30], "900 K": [0.029, 0.29, 2.9, 28]}}, "undoped_seebeck_coefficient_microvolt_per_K": {"900 K": -258}, "undoped_seebeck_coefficient_with_scattering_by_density_of_states_microvolt_per_K": {"900 K": -494}, "undoped_seebeck_coefficient_by_axis_microvolt_per_K": {"a": {"900 K": -388}, "c": {"900 K": 457}}, "undoped_conductivity_over_relaxation_time_1e18_per_ohm_m_s": {"900 K": 0.0019}, "undoped_conductivity_over_relaxation_time_by_axis_1e18_per_ohm_m_s": {"a": {"900 K": 0.0024}, "c": {"900 K": 0.00088}}, "undoped_carriers_of_each_sign_per_cm3": {"900 K": 2.1e+16}, "fermi_level_below_the_valence_band_top_eV": {"300 K": [-0.09, -0.03, 0.04, 0.19], "600 K": [-0.25, -0.13, -0.01, 0.17], "900 K": [-0.45, -0.27, -0.08, 0.14]}, "conductivity_mass_in_electron_masses": {"300 K": [0.79, 0.79, 0.8, 0.81], "600 K": [0.81, 0.81, 0.82, 0.86], "900 K": [0.87, 0.87, 0.88, 0.93]}, "seebeck_mass_in_electron_masses": {"300 K": [1.7, 1.7, 1.9, 2.3], "600 K": [2.1, 2.1, 2.1, 2.4], "900 K": [2.3, 2.3, 2.3, 2.5]}, "highest_power_factor_over_relaxation_time_1e10_W_per_m_K2_s": {"300 K": 17, "600 K": 51, "900 K": 89}, "doping_at_that_power_factor_per_cm3": {"300 K": 5e+20, "600 K": 1e+21, "900 K": 1e+21}, "seebeck_coefficient_at_that_power_factor_microvolt_per_K": {"300 K": 101, "600 K": 125, "900 K": 172}, "gap_of_these_bands_eV": 1.46}, "structure": {"cell": {"a": 4.354, "c": 7.581}, "sites": [["Ba", "1a", 0, 0, 0], ["Mg", "2d", "1/3", "2/3", 0.3772], ["P", "2d", "1/3", "2/3", 0.7231]], "relaxed_in": "r²SCAN+rVV10", "starting_structure": "a calculated one from the Materials Project"}, "ground_state": {"method": "r²SCAN+rVV10", "program": "dft", "energy_above_hull_meV_per_atom": 0, "magnetic_order": "none"}, "notes_on_the_results": {"notes": ["The bands have a gap of 1.46 eV, against a gap of 1.48 eV without spin–orbit coupling.", "Within 0.3 eV of their top, the valence bands have maxima at Γ (one valley, shared by 2 bands) and at Γ (one valley, 0.10 eV lower).", "The undoped values hang on the gap, and the coefficient above all on the assumption that electrons and holes have the same relaxation time. At 900 K they hold only for a perfect crystal, since a real one's defects can outnumber so few carriers. At 300 and 600 K the gap is too wide for the sums to give them.", "The highest power factor is sought among the dopings of 10¹⁷ to 10²¹ per cm³ that give the coefficient the carriers' own sign, and leave the Fermi level within 0.5 eV of the gap. At 600 and 900 K it is still rising at one of those limits."], "on_the_method": {"known_error": "In our only tests with gaps over 1 eV in r²SCAN, on three oxides and TiCoSb, whose gaps reach 2.2 eV, it fell short of all 14 measured coefficients, typically by a third."}}, "run_times": {"this_property": ["r²SCAN single point, 2 runs (5 atoms): 5 s (81 k-points) and 7 s (375 k-points) on 4 vCPUs (AMD EPYC).", "r²SCAN single point with band energies, 3 runs (5 atoms, 81 k-points): from 4 s (bands at 12 k-points) to 7 s (bands at 68 k-points) on 4 vCPUs (AMD EPYC), summing to 17 s.", "r²SCAN+SOC single point with band energies (5 atoms, 81 k-points, bands at 44 k-points): 12 s on 4 vCPUs (AMD EPYC).", "r²SCAN+SOC single point with band energies, 2 runs (5 atoms, 81 k-points): 9 s (bands at 160 k-points) and 11 s (bands at 162 k-points) on 16 vCPUs (AMD EPYC).", "BoltzTraP2, band interpolation and Boltzmann transport (5 atoms, 6 bands, 326 irreducible k-points): 5 s on 4 vCPUs (AMD EPYC).", "BoltzTraP2, band interpolation and search for valleys (5 atoms, 6 bands, 326 irreducible k-points): 4 s on 4 vCPUs (AMD EPYC).", "Together these used 8.7 vCPU-minutes."]}}